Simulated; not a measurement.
{"material": "amorphous N₅₂Si₄₈ at 2.627 g/cm³", "family": "covalent amorphous films", "design": {"base": "Si", "second": "N", "second_percent": 52, "third": null, "third_percent": 0, "fourth": null, "fourth_percent": 0, "packing": 89}, "nominal_atomic_percent": {"N": 52.0, "Si": 48.0}, "method": "One cell of this glass, which learned potentials quenched from the melt and DFT then relaxed. One cell's values scatter about the glass's. Springs hindered gas molecules from forming while it was hot, and where there is Si they also hinder any O from bonding to C or H. The density is an input. So fast a quench leaves far more dangling bonds than a real film has, and the composition may really crystallise or unmix. VASP then calculated the cells in r²SCAN+rVV10 at one k-point, without spin. A cell counts as relaxed if no force is over 0.15 eV/Å. A learned potential proposes how the ions follow a strain or a field, and directions in which it slides are pinned. That can leave one cell's modulus a fifth too high. The moduli are Voigt's averages, an upper bound. Neighbours are counted within 0.4 Å of the sum of their covalent radii but not across four-membered rings, and their means are over the atoms other than hydrogen. The mean bond length averages each kind of bond's median, and leaves out bonds to hydrogen. The formation energy is from the elements' crystals and molecules, whose runs had their own cutoff and k-meshes, with no correction. The electrons' responses are plain r²SCAN's. The spectrum is of independent electrons on a finer mesh, with the empty bands raised by HSE06's shift. The index is at 633 nm, from ε∞ in a finite field, with that spectrum's dispersion. A defect's absorption can pull a cell's index below √ε∞.", "check_against_measurements": {"summary": "Against measurements on deposited films, at their measured densities, this method's mean error, and its root-mean-square error in a change, were: Young's modulus 15% high and 31% (9 cases, and 4 with no value); index 31% high and 76% (10 cases, and 7 with no value); dielectric constant κ 4% low and 23% (13 cases, and 1 with no value). Over amorphous materials of all sorts, they were 1% high and 2% for 50 bond lengths, and 1% high and 13% for 53 coordination numbers. The index did no better than predicting no change. No formation energy or thermal conductivity was compared.", "properties": {"Young's modulus": {"bar": "missed, with an error in a change of 31%, against a bar of 22% and 143% for predicting no change", "least_change_taken_as_resolved": "37%"}, "dielectric constant κ": {"bar": "missed, with an error in a change of 23%, against a bar of 15% and 40% for predicting no change", "least_change_taken_as_resolved": "27%"}, "mean bond length": {"bar": "missed, with an error in a change of 2.7% among films, against a bar of 2% and 22% for predicting no change", "least_change_taken_as_resolved": "4%"}, "mean coordination number": {"bar": "missed, with an error in a change of 13% (15% among films), against a bar of 10% and 69% for predicting no change", "least_change_taken_as_resolved": "17%"}}, "failed": {"refractive index": "an error in a change of 76%, against a bar of 3.5% and 18% for predicting no change"}}, "atoms_in_the_cell": {"N": 52, "Si": 48}, "density_g_per_cm3": 2.627, "youngs_modulus_gpa": 185.671, "mean_coordination": 3.38, "mean_bond_length_angstrom": 1.832, "formation_energy_ev_per_atom": -0.863, "pressure_gpa": -9.25, "static_dielectric_constant": 9.713, "refractive_index": 2.407, "bulk_modulus_gpa": 91.306, "shear_modulus_gpa": 79.956, "electronic_dielectric_constant": 5.051, "hse06_gap_between_levels_at_gamma_ev": 2.239, "failures": [], "structure_from_the_learned_potential": {"cubic_cell_side_angstrom": 10.949, "positions_angstrom": {"N": [[8.283, 3.717, 8.775], [8.271, 4.809, 4.278], [7.731, 7.588, 2.786], [7.079, 5.401, 7.314], [8.892, 10.508, 2.103], [3.587, 3.026, 5.824], [10.058, 1.574, 8.777], [2.373, 5.997, 1.989], [3.957, 3.541, 2.205], [2.117, 9.813, 9.508], [3.672, 4.882, 10.676], [5.537, 9.795, 8.053], [4.584, 9.149, 5.55], [6.488, 7.157, 5.096], [0.098, 10.479, 6.689], [0.512, 0.238, 0.539], [0.105, 4.77, 3.377], [9.928, 2.412, 2.229], [6.614, 9.917, 3.76], [6.081, 0.543, 1.503], [1.599, 1.981, 3.25], [8.285, 1.698, 0.106], [4.582, 1.249, 3.721], [2.094, 0.435, 5.256], [4.818, 7.854, 2.848], [5.841, 3.52, 4.437], [10.261, 9.652, 9.044], [3.894, 5.36, 4.111], [1.415, 3.339, 1.048], [3.179, 1.091, 1.257], [7.099, 10.04, 10.452], [4.129, 6.356, 6.477], [9.232, 9.088, 4.717], [7.142, 1.204, 8.578], [1.914, 1.679, 9.686], [0.827, 9.877, 3.153], [8.633, 0.072, 6.763], [2.36, 8.744, 6.934], [4.609, 0.49, 9.926], [9.947, 4.538, 6.378], [7.82, 2.758, 6.162], [1.128, 2.552, 7.085], [1.668, 5.166, 6.058], [0.547, 4.29, 8.784], [3.129, 0.429, 7.404], [0.987, 7.267, 8.778], [2.571, 7.705, 4.354], [7.59, 1.665, 3.584], [0.078, 8.685, 0.576], [10.237, 0.783, 4.369], [6.211, 5.552, 2.546], [5.736, 0.948, 6.128]], "Si": [[7.504, 3.218, 4.522], [8.443, 2.093, 9.336], [3.333, 2.011, 2.736], [5.91, 6.597, 6.714], [0.683, 6.231, 2.503], [4.839, 10.471, 6.663], [10.88, 9.998, 1.687], [3.383, 7.874, 5.874], [5.029, 4.469, 3.237], [9.732, 10.548, 5.525], [6.188, 7.229, 1.867], [2.978, 0.37, 9.164], [7.336, 1.228, 6.84], [7.276, 6.188, 3.831], [0.682, 5.776, 9.655], [9.167, 1.16, 3.106], [4.659, 0.694, 0.621], [0.53, 9.842, 10.274], [2.458, 1.827, 6.338], [1.66, 1.616, 0.459], [0.65, 2.489, 8.737], [0.988, 0.522, 3.974], [0.636, 4.277, 6.957], [7.666, 0.182, 0.716], [3.258, 4.962, 5.676], [6.15, 0.599, 3.257], [2.478, 8.282, 8.62], [5.185, 7.952, 8.675], [10.307, 7.97, 8.262], [9.929, 5.267, 4.759], [10.513, 6.932, 0.533], [5.619, 8.553, 4.3], [4.938, 2.222, 5.143], [6.169, 10.86, 9.208], [9.961, 0.014, 7.958], [6.761, 8.244, 10.525], [8.352, 4.141, 7.067], [10.232, 7.688, 5.458], [8.151, 9.175, 3.381], [2.86, 4.484, 1.148], [7.239, 5.114, 9.097], [9.067, 3.104, 0.867], [0.97, 8.163, 3.911], [0.502, 3.228, 2.586], [8.664, 6.923, 9.899], [3.436, 6.751, 3.215], [4.809, 5.62, 9.772], [1.799, 10.313, 6.572]]}}, "structure_relaxed_by_dft": {"cubic_cell_side_angstrom": 10.949, "positions_angstrom": {"N": [[8.271, 3.744, 8.8], [8.249, 4.799, 4.259], [8.04, 7.527, 2.871], [7.043, 5.397, 7.346], [8.93, 10.508, 2.096], [3.59, 3.02, 5.833], [10.072, 1.586, 8.83], [2.253, 5.986, 2.09], [3.902, 3.6, 2.076], [2.195, 9.831, 9.558], [2.914, 5.205, 10.482], [5.674, 9.834, 7.942], [4.636, 9.081, 5.426], [6.432, 7.074, 5.007], [0.137, 10.523, 6.718], [0.521, 0.218, 0.561], [0.047, 4.774, 3.414], [9.907, 2.397, 2.251], [6.619, 9.837, 3.665], [6.089, 0.538, 1.48], [1.599, 1.992, 3.238], [8.28, 1.726, 0.126], [4.57, 1.258, 3.663], [2.108, 0.454, 5.258], [4.718, 7.73, 2.721], [5.817, 3.487, 4.374], [10.362, 9.614, 9.04], [3.867, 5.315, 4.101], [1.315, 3.331, 1.073], [3.181, 1.1, 1.225], [7.128, 10.056, 10.424], [4.103, 6.349, 6.453], [9.25, 9.133, 4.817], [7.143, 1.253, 8.579], [1.911, 1.711, 9.731], [0.824, 9.883, 3.167], [8.677, 0.134, 6.8], [2.423, 8.798, 6.949], [4.623, 0.478, 9.893], [9.926, 4.548, 6.418], [7.794, 2.792, 6.16], [1.083, 2.583, 7.086], [1.645, 5.165, 6.057], [0.638, 4.317, 8.826], [2.979, 0.53, 7.467], [1.225, 7.249, 8.876], [2.537, 7.702, 4.381], [7.584, 1.623, 3.586], [0.142, 8.655, 0.594], [10.252, 0.803, 4.381], [6.205, 5.501, 2.483], [5.811, 0.924, 6.008]], "Si": [[7.482, 3.223, 4.511], [8.448, 2.124, 9.348], [3.326, 2.039, 2.68], [5.888, 6.575, 6.677], [0.564, 6.261, 2.536], [5.144, 10.326, 6.477], [10.867, 9.972, 1.693], [3.387, 7.879, 5.876], [5.011, 4.457, 3.188], [9.774, 10.598, 5.576], [5.658, 6.853, 1.427], [2.966, 0.418, 9.177], [7.361, 1.262, 6.847], [7.321, 6.222, 3.681], [1.244, 5.685, 9.795], [9.164, 1.126, 3.116], [4.667, 0.694, 0.589], [0.605, 9.817, 10.299], [2.427, 1.85, 6.375], [1.621, 1.609, 0.478], [0.672, 2.533, 8.761], [1.004, 0.531, 3.986], [0.624, 4.309, 7.011], [7.686, 0.174, 0.71], [3.237, 4.949, 5.67], [6.151, 0.555, 3.237], [2.615, 8.341, 8.639], [5.104, 7.736, 8.795], [10.481, 7.892, 8.334], [9.883, 5.256, 4.798], [10.657, 6.864, 0.438], [5.626, 8.429, 4.126], [4.919, 2.205, 5.103], [6.184, 10.87, 9.157], [10.011, 0.024, 8.002], [6.832, 8.246, 10.495], [8.328, 4.163, 7.092], [10.222, 7.721, 5.513], [8.208, 9.085, 3.42], [2.659, 4.541, 1.147], [7.203, 5.148, 9.165], [9.028, 3.132, 0.92], [0.947, 8.21, 3.958], [0.453, 3.226, 2.629], [8.758, 6.923, 9.897], [3.351, 6.711, 3.244], [4.584, 5.916, 10.305], [1.847, 10.371, 6.613]]}}, "run_times": ["melt and quenches on learned NEPs in LAMMPS, and an anneal on PET-MAD-S 1.6, 6 runs (100 atoms): 4,340 to 5,564 s each on 4 vCPUs (AMD EPYC).", "r²SCAN+rVV10 relaxation in VASP, 6 runs (100 atoms): 326 to 2,060 s each on 16 vCPUs (AMD EPYC, Intel Xeon).", "r²SCAN response to a field in VASP, 4 runs (100 atoms): 1,260 to 2,058 s each on 16 vCPUs (AMD EPYC, Intel Xeon).", "r²SCAN response to a field in VASP (again, by damped steps, as the Born charges had missed their sum rule), 3 runs (100 atoms): 4,617 to 8,484 s each on 16 vCPUs (AMD EPYC).", "r²SCAN+rVV10 force constants in VASP, 4 runs (100 atoms): 563 to 884 s each on 16 vCPUs (AMD EPYC, Intel Xeon).", "r²SCAN+rVV10 elastic constants in VASP, 6 runs (100 atoms): 1,132 to 1,371 s each on 16 vCPUs (AMD EPYC).", "HSE06 levels in VASP, 4 runs (100 atoms): 91 to 135 s each on 16 vCPUs (AMD EPYC).", "r²SCAN optical spectrum in VASP, 4 runs (100 atoms): 385 to 462 s each on 16 vCPUs (AMD EPYC)."]}